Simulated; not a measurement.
{"material": "amorphous SiO₂/largely crystalline HfO₂ with an oxide layer of 75% W and 25% Ge", "family": "dipole layers between amorphous silica and largely crystalline hafnia", "design": {"dopant": "W", "codopant": "Ge", "share": 25}, "added_cations_1e14_per_cm2": {"Ge": 1.81, "W": 5.44}, "method": "Learned potentials made this structure. NEP89 quenched the two films, and PET-MAD relaxed them, and then, with every mass set to 25 u, melted the middle of the stack at 5000 K, held it at 3200 K for 4.5 ps, cooled it to 1400 K in 9 ps and then to 100 K, and relaxed it. r²SCAN at 500 eV (PAW, Γ point, dipole correction) then relaxed it for up to 12 steps, towards 0.12 eV/Å. Atoms tagged 0 stayed where the potentials put them, and those tagged 2 moved as one body. The undoped stacks' and crystalline oxides' values were calculated beforehand in the DFT code, with the same PAW files. A threshold shift is the vacuum step of a blank, which is the same stack with a layer of HfO₂, less this stack's.", "check_against_measurements": "This method missed its check: for six elements, differences between mean shifts were 0.32 V off, where 0.25 was allowed and predicting no change gives 0.44. That supports a large change's direction, and not its size. The other quantities are unchecked. No measured shift was compared for Ge. No measured shift was compared for W.", "limits": "There is no silicon channel, gate metal or fixed charge, and the layer was put at the interface by hand. The potentials have no explicit long-range electrostatics. PET-MAD's energies favour large dipoles more than r²SCAN's do, so it probably exaggerates differences between layers. The slab's free faces can set its gap. The melt's height is fixed by an assumed volume for each oxide, which the added thickness mostly repeats.", "note": "This is one small glass. Its step scatters from glass to glass by 0.6 to 1.2 V, depending on the layer, so only the mean of many is a prediction. A state's shares are as the DFT code divides it among the atoms, and another division would give other shares.", "zero_of_the_shifts": "The blank only adds HfO₂ to HfO₂, which should shift nothing, yet its vacuum step lies 0.26 ± 0.05 V from that of the stack with no layer, for an unknown cause. So the zero of these shifts is unsure by about that much, and those from the blank were mostly more negative than the measured ones.", "threshold_shift_of_all_cells_V": {"mean": -0.291, "standard_error": 0.09, "cells": 120, "mean_from_the_stack_with_no_layer": -0.028}, "r2SCAN": {"vacuum_step_hafnia_less_silica_eV": -1.766, "slab_gap_eV": 2.797, "highest_filled_state_shares": {"O": 0.96, "Si": 0.01, "Hf": 0.01, "W": 0.02, "Ge": 0.01}, "lowest_empty_state_shares": {"O": 0.38, "Si": 0.0, "Hf": 0.05, "W": 0.56, "Ge": 0.02}, "threshold_shift_V": 0.148, "largest_force_left_eV_per_angstrom": 0.044, "dopants": {"Ge": {"effective_coordination_number": 3.98, "oxygen_bond_angstrom": 1.754, "share_of_its_oxygens_on_Si": 0.38, "share_of_its_oxygens_on_Hf": 0.25}, "W": {"effective_coordination_number": 4.64, "oxygen_bond_angstrom": 1.837, "share_of_its_oxygens_on_Si": 0.19, "share_of_its_oxygens_on_Hf": 0.41}}, "Si_O_Si_bridges": 44, "oxygens_on_one_Si": 8, "O_O_bonds": 0}, "structure_from_the_learned_potentials": {"cell_angstrom": [10.5, 10.5, 31.0], "elements": "O O O O O O Si Si O Si Si O Si Si O O O Si O O O O O Si O Si O O O O O O Si O O Si Si Si O Si O O O O Si O O O Si O O Si Si Si O Si O O O Si O Si O O O Si O O O Si O O O Hf O Hf O O Hf O O O O O Hf Hf O O O O O O Hf O Hf O O O O Hf O O O O O O Hf Hf Hf Hf O O Hf O O O Hf Hf O O O Hf O O O Hf Hf Hf O Hf O O O Hf Hf O O Hf O O O O O Hf O O W O O O O W O Ge O O O O O O O O O W O O W O O O Ge O W W", "tags": "010010110101110000001111100001100101110110010101000011100010001111111111211221122212122212112112111122211112121122222122212122222121121112112111111111111111111111111111111111", "positions_angstrom": [[6.141, 8.973, 7.707], [2.125, 4.596, 10.531], [9.391, 1.949, 9.466], [10.166, 5.298, 6.66], [0.924, 7.734, 10.246], [6.963, 2.756, 8.819], [8.332, 3.195, 9.565], [0.48, 9.375, 14.078], [1.742, 6.793, 5.888], [4.451, 8.709, 10.885], [8.683, 5.002, 7.267], [9.182, 0.525, 11.578], [8.889, 3.845, 12.327], [2.459, 2.357, 12.731], [5.403, 3.307, 6.861], [3.148, 7.397, 8.065], [1.824, 9.548, 8.39], [3.17, 6.574, 6.661], [3.683, 3.306, 8.839], [4.172, 9.455, 9.456], [5.764, 9.316, 11.666], [9.195, 2.564, 13.28], [9.183, 7.103, 11.508], [3.451, 3.649, 10.405], [4.611, 7.136, 10.568], [0.199, 6.823, 6.411], [8.494, 9.266, 6.983], [4.538, 7.1, 5.932], [6.724, 8.22, 5.411], [3.236, 2.317, 11.298], [10.293, 4.214, 11.614], [7.877, 6.436, 7.045], [0.592, 8.653, 8.977], [2.018, 3.903, 13.047], [10.077, 9.801, 9.46], [9.059, 0.427, 9.951], [0.244, 7.482, 11.681], [6.254, 8.974, 13.196], [7.638, 0.006, 9.221], [7.822, 6.495, 12.146], [4.931, 8.866, 14.14], [3.407, 5.007, 6.912], [8.854, 4.558, 8.84], [1.113, 6.304, 12.374], [5.357, 8.448, 6.35], [8.226, 5.157, 12.999], [4.016, 9.436, 6.692], [5.87, 1.641, 15.192], [8.147, 7.855, 6.201], [7.968, 3.675, 6.581], [6.979, 1.038, 6.873], [7.304, 10.127, 7.694], [4.404, 2.299, 15.192], [5.41, 5.767, 10.323], [0.927, 1.384, 17.356], [4.506, 4.257, 7.828], [0.11, 7.644, 7.813], [5.345, 5.358, 8.741], [7.134, 7.611, 13.096], [3.329, 9.028, 8.14], [9.567, 7.525, 5.433], [6.842, 2.643, 7.209], [7.929, 3.384, 11.111], [10.081, 0.223, 14.084], [3.211, 8.808, 11.955], [10.005, 1.22, 12.813], [4.699, 4.49, 11.025], [2.057, 9.702, 14.346], [6.893, 6.043, 10.895], [1.273, 4.78, 11.895], [0.366, 8.792, 12.582], [1.081, 1.525, 12.499], [10.307, 3.517, 25.587], [1.549, 5.3, 17.677], [10.264, 3.982, 18.045], [10.305, 10.207, 24.062], [5.056, 9.089, 23.774], [5.088, 5.051, 20.034], [5.139, 6.509, 21.42], [5.055, 6.367, 23.575], [5.056, 3.837, 23.765], [6.803, 3.518, 25.584], [3.3, 2.483, 21.703], [8.555, 9.092, 23.769], [5.04, 1.244, 21.41], [6.805, 4.956, 24.055], [10.308, 6.323, 25.527], [10.303, 1.074, 25.538], [5.049, 2.599, 19.87], [1.554, 9.087, 23.77], [10.376, 5.196, 21.911], [3.279, 5.296, 21.85], [1.554, 7.615, 25.158], [3.193, 10.437, 21.821], [3.395, 3.882, 20.22], [8.556, 3.842, 23.773], [1.423, 5.14, 19.91], [8.577, 5.099, 20.097], [6.801, 5.187, 21.903], [6.873, 9.086, 20.296], [5.063, 1.116, 23.578], [8.555, 6.37, 23.572], [3.302, 8.763, 25.589], [6.815, 10.446, 21.92], [3.537, 1.632, 16.427], [4.519, 3.893, 15.468], [6.816, 3.859, 20.192], [1.555, 2.368, 25.163], [8.572, 6.537, 21.477], [5.055, 7.616, 25.161], [1.546, 2.548, 19.821], [10.33, 7.681, 21.713], [10.308, 4.954, 24.055], [3.306, 6.321, 25.531], [1.56, 6.364, 23.573], [10.304, 8.764, 25.586], [3.305, 10.201, 24.06], [10.174, 9.134, 20.262], [6.805, 6.324, 25.53], [6.806, 8.765, 25.587], [8.556, 1.122, 23.578], [1.513, 1.352, 21.501], [1.557, 3.835, 23.769], [3.6, 8.742, 18.4], [3.307, 3.515, 25.586], [3.306, 4.953, 24.056], [8.554, 7.62, 25.157], [5.057, 2.37, 25.16], [3.308, 1.073, 25.53], [8.525, 1.307, 21.434], [1.551, 1.115, 23.58], [6.759, 7.733, 21.763], [3.564, 7.868, 21.207], [6.806, 10.208, 24.062], [10.234, 3.865, 20.245], [8.534, 7.884, 19.962], [3.302, 0.643, 18.994], [8.556, 2.369, 25.164], [5.724, 7.46, 19.386], [10.247, 10.457, 21.917], [6.81, 1.075, 25.538], [10.282, 2.477, 21.716], [8.105, 1.76, 16.729], [1.547, 6.557, 21.416], [1.568, 8.051, 19.972], [8.17, 7.372, 17.085], [3.044, 9.359, 20.053], [2.857, 7.161, 14.619], [0.326, 6.784, 17.3], [2.313, 5.116, 15.884], [7.119, 4.078, 18.067], [7.18, 0.29, 15.792], [2.894, 3.619, 18.12], [3.265, 8.599, 13.706], [10.394, 8.274, 15.099], [8.457, 10.382, 19.996], [6.798, 2.432, 21.655], [10.205, 9.201, 18.204], [3.503, 1.923, 13.882], [8.674, 4.301, 15.828], [1.41, 10.364, 20.083], [3.191, 6.151, 18.463], [8.579, 2.614, 19.775], [4.0, 5.731, 15.22], [5.0, 9.974, 20.237], [6.118, 9.989, 16.856], [9.663, 8.165, 16.844], [4.965, 6.707, 16.5], [4.824, 5.785, 13.718], [7.112, 10.1, 14.007], [4.512, 7.209, 18.147], [8.64, 9.805, 16.17], [8.582, 3.442, 17.278], [2.478, 1.812, 17.919]]}, "structure_after_r2SCAN": {"cell_angstrom": [10.5, 10.5, 31.0], "elements": "O O O O O O Si Si O Si Si O Si Si O O O Si O O O O O Si O Si O O O O O O Si O O Si Si Si O Si O O O O Si O O O Si O O Si Si Si O Si O O O Si O Si O O O Si O O O Si O O O Hf O Hf O O Hf O O O O O Hf Hf O O O O O O Hf O Hf O O O O Hf O O O O O O Hf Hf Hf Hf O O Hf O O O Hf Hf O O O Hf O O O Hf Hf Hf O Hf O O O Hf Hf O O Hf O O O O O Hf O O W O O O O W O Ge O O O O O O O O O W O O W O O O Ge O W W", "tags": "010010110101110000001111100001100101110110010101000011100010001111111111211221122212122212112112111122211112121122222122212122222121121112112111111111111111111111111111111111", "positions_angstrom": [[6.141, 8.973, 7.707], [2.074, 4.546, 10.511], [9.391, 1.949, 9.466], [10.166, 5.298, 6.66], [0.892, 7.715, 10.239], [6.963, 2.756, 8.819], [8.329, 3.193, 9.563], [0.354, 9.296, 14.08], [1.742, 6.793, 5.888], [4.356, 8.661, 10.875], [8.683, 5.002, 7.267], [9.099, 0.492, 11.572], [8.836, 3.798, 12.322], [2.353, 2.283, 12.691], [5.403, 3.307, 6.861], [3.148, 7.397, 8.065], [1.824, 9.548, 8.39], [3.17, 6.574, 6.661], [3.683, 3.306, 8.839], [4.172, 9.455, 9.456], [5.66, 9.232, 11.674], [9.124, 2.522, 13.286], [9.112, 7.078, 11.47], [3.41, 3.612, 10.401], [4.513, 7.087, 10.571], [0.199, 6.823, 6.411], [8.494, 9.266, 6.983], [4.538, 7.1, 5.932], [6.724, 8.22, 5.411], [3.174, 2.275, 11.286], [10.238, 4.131, 11.585], [7.877, 6.436, 7.045], [0.592, 8.653, 8.977], [1.949, 3.844, 13.02], [10.077, 9.801, 9.46], [9.052, 0.424, 9.944], [0.174, 7.44, 11.649], [6.101, 8.836, 13.191], [7.638, 0.006, 9.221], [7.774, 6.453, 12.138], [4.774, 8.607, 14.105], [3.407, 5.007, 6.912], [8.854, 4.558, 8.84], [1.021, 6.242, 12.331], [5.357, 8.448, 6.35], [8.21, 5.128, 12.993], [4.016, 9.436, 6.692], [5.586, 1.498, 15.26], [8.147, 7.855, 6.201], [7.968, 3.675, 6.581], [6.979, 1.038, 6.873], [7.304, 10.127, 7.694], [4.102, 2.101, 15.25], [5.352, 5.738, 10.327], [0.555, 1.035, 17.137], [4.506, 4.257, 7.828], [0.11, 7.644, 7.813], [5.345, 5.358, 8.741], [7.062, 7.532, 13.112], [3.329, 9.028, 8.14], [9.567, 7.525, 5.433], [6.842, 2.643, 7.209], [7.88, 3.363, 11.1], [9.987, 0.166, 14.081], [3.092, 8.767, 11.921], [9.914, 1.168, 12.813], [4.648, 4.458, 11.026], [1.938, 9.564, 14.382], [6.826, 6.017, 10.906], [1.205, 4.722, 11.86], [0.29, 8.736, 12.572], [0.974, 1.469, 12.448], [9.726, 3.128, 25.514], [1.069, 5.001, 17.561], [9.719, 3.733, 17.951], [9.724, 9.818, 23.989], [4.475, 8.7, 23.702], [4.521, 4.687, 19.988], [4.576, 6.147, 21.361], [4.474, 5.978, 23.502], [4.475, 3.448, 23.692], [6.222, 3.128, 25.512], [2.723, 2.113, 21.633], [7.974, 8.703, 23.696], [4.469, 0.874, 21.334], [6.224, 4.566, 23.983], [9.727, 5.934, 25.454], [9.722, 0.684, 25.466], [4.473, 2.234, 19.797], [0.973, 8.698, 23.697], [9.809, 4.806, 21.832], [2.699, 4.922, 21.787], [0.974, 7.226, 25.086], [2.612, 10.059, 21.756], [2.828, 3.529, 20.162], [7.975, 3.453, 23.7], [0.87, 4.794, 19.826], [8.022, 4.744, 20.005], [6.243, 4.806, 21.829], [6.31, 8.724, 20.242], [4.482, 0.727, 23.505], [7.974, 5.98, 23.5], [2.721, 8.374, 25.516], [6.254, 10.075, 21.859], [3.229, 1.351, 16.438], [4.108, 3.687, 15.552], [6.245, 3.488, 20.124], [0.974, 1.979, 25.091], [7.996, 6.161, 21.4], [4.474, 7.227, 25.089], [0.984, 2.179, 19.728], [9.752, 7.291, 21.654], [9.726, 4.564, 23.983], [2.725, 5.931, 25.458], [0.979, 5.975, 23.5], [9.723, 8.375, 25.513], [2.724, 9.812, 23.988], [9.601, 8.754, 20.21], [6.224, 5.934, 25.457], [6.225, 8.376, 25.515], [7.975, 0.733, 23.505], [0.942, 0.985, 21.421], [0.976, 3.446, 23.696], [3.027, 8.389, 18.342], [2.726, 3.125, 25.513], [2.725, 4.564, 23.983], [7.974, 7.23, 25.085], [4.476, 1.98, 25.087], [2.727, 0.683, 25.457], [7.96, 0.942, 21.361], [0.97, 0.726, 23.508], [6.194, 7.36, 21.711], [3.007, 7.502, 21.14], [6.225, 9.818, 23.99], [9.687, 3.499, 20.165], [7.966, 7.518, 19.901], [2.756, 0.272, 18.974], [7.975, 1.98, 25.092], [5.178, 7.104, 19.35], [9.673, 10.082, 21.849], [6.229, 0.686, 25.465], [9.73, 2.107, 21.645], [7.826, 1.58, 16.684], [0.973, 6.176, 21.346], [1.0, 7.678, 19.923], [7.786, 7.154, 16.787], [2.467, 8.994, 19.996], [2.606, 6.985, 14.486], [-0.113, 6.512, 17.182], [1.886, 4.95, 15.793], [6.508, 3.755, 18.02], [6.89, 0.119, 15.785], [2.34, 3.294, 18.05], [3.096, 8.455, 13.659], [10.202, 8.191, 15.057], [7.89, 10.024, 19.928], [6.217, 2.052, 21.58], [9.707, 8.879, 18.176], [3.301, 1.758, 13.876], [8.027, 4.195, 15.76], [0.838, 9.997, 20.008], [2.685, 5.806, 18.422], [8.022, 2.271, 19.736], [3.622, 5.509, 15.158], [4.442, 9.605, 20.195], [5.837, 9.788, 16.834], [9.298, 7.943, 16.708], [4.542, 6.47, 16.482], [4.581, 5.501, 13.746], [6.862, 10.03, 13.984], [3.982, 6.884, 18.104], [8.368, 9.647, 16.106], [8.03, 3.31, 17.197], [2.041, 1.471, 17.839]]}, "run_times": ["melt and quench of 2 cells with the learned potential PET-MAD, 64 runs (174 atoms): 2,269 to 6,109 s each on 4 vCPUs (AMD EPYC, Intel Xeon).", "r²SCAN relaxation, 127 runs (174 atoms): 127 to 1,361 s each on 16 vCPUs (AMD EPYC, Intel Xeon).", "HSE06 single point, 4 runs (174 atoms): 421 to 807 s each on 16 vCPUs (AMD EPYC, Intel Xeon)."]}